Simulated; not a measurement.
{"formula": "Ga2Se5", "space_group": "I4/m", "property": "effective masses", "method": {"name": "r²SCAN+rVV10 without spin–orbit coupling or phonons, as the bare bands' conductivity masses, averaged over each edge's carriers at 300 K", "program": "The DFT code and BoltzTraP2 26.3.1", "known_error": "In our tests against HSE06 with spin–orbit coupling, r²SCAN's mean masses were 8% off for the electrons of 12 semiconductors and 13% off for the holes of nine, which were mostly too light."}, "notes": ["A carrier's mass is the harmonic mean over directions.", "The distance to the next band is the least at one k-point, among the states within 0.1 eV of the edge.", "Coordinates of k are in the reciprocal axes of the conventional cell.", "The remaining notes are on the crystal's structure and ground state.", "The gap in r²SCAN+rVV10 is typically 20 to 30% too narrow, by our tests."], "caution": "The crystal's structure or ground state is in some doubt; see the notes after the results.", "structure": {"cell": {"a": 7.283, "c": 6.425}, "sites": [["Ga", "4d", 0, 0.5, 0.25], ["Se", "2a", 0, 0, 0], ["Se", "8h", 0.1752, 0.3214, 0]], "relaxed_in": "r²SCAN+rVV10", "starting_structure": "a calculated one from the Alexandria database"}, "values": {"electron_mass_mₑ": 0.34, "electron_masses_by_direction_mₑ": {"in the ab plane": 0.3, "along c": 0.5}, "electron_density_of_states_mass_mₑ": 0.93, "effective_density_of_conduction_states_at_300_K_per_cm3": 2.3e+19, "conduction_bottom_at": "near k = (0.27, 0.15, 0)", "distance_to_the_next_conduction_band_eV": 0.0, "hole_mass_mₑ": 0.71, "hole_masses_by_direction_mₑ": {"in the ab plane": 0.52, "along c": 2.9}, "hole_density_of_states_mass_mₑ": 3.0, "effective_density_of_valence_states_at_300_K_per_cm3": 1.3e+20, "valence_top_at": "zone-boundary point k = (0.5, 0.5, 0)", "distance_to_the_next_valence_band_eV": 0.16}, "ground_state": {"method": "r²SCAN+rVV10", "program": "dft", "energy_above_hull_meV_per_atom": 39, "magnetic_order": "none"}, "notes_on_the_results": {"notes": ["The remaining notes are on the crystal's structure and ground state.", "Another structure of this formula, one from OQMD in space group C2/m, lies 6 meV per atom below the crystal."]}, "run_times": {"this_property": ["r²SCAN+rVV10 single point with band energies, 2 runs (7 atoms, 4×4×4 k-mesh): 5 s (bands at 1 k-point) and 10 s (bands at 46 k-points) on 4 vCPUs (AMD EPYC).", "r²SCAN+rVV10 single point with band energies, 5 runs (7 atoms, 4×4×4 k-mesh): from 9 s (bands at 255 k-points) to 16 s (bands at 320 k-points) on 16 vCPUs (AMD EPYC), summing to 58 s.", "BoltzTraP2, band interpolation and Boltzmann transport (7 atoms, 5 bands, 794 irreducible k-points): 26 s on 4 vCPUs (Intel Xeon).", "Together these used 18 vCPU-minutes."]}}